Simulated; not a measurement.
{"fragment": "Hacac", "formula": "C5H8O2", "abbreviations": {"Hacac": "acetylacetone (enol), C5H8O2"}, "face": "Co(0001)", "about": "Part of a network of reactions for the thermal atomic layer deposition of Co on itself. The slab was cut from the crystal at rev-vdW-DF2's lattice (a = 2.478, c = 4.003 Å), and is 6.0 Å thick, with its lowest 50% of atoms held. It's a magnet in rev-vdW-DF2, with up to 1.7 μB on an atom, and the learned potentials that proposed its structures take no spin. In rev-vdW-DF2's tests of this slab with Cl, CO and an adatom, a finer k-mesh than the energies' moved an energy of adsorption by up to 0.02 eV (1.2%), a wider cell (where the site was the same) by 0.01 eV (0.7%), and more held layers by 0.02 eV (0.9%), where the percentages are of those energies' mean size. r²SCAN+rVV10 makes the clean slab a stronger magnet than rev-vdW-DF2 does (1.80 μB an atom against 1.67), and can stand apart on it: counted from CH₄ and H₂, it puts a C atom 0.67 eV higher, against at most 0.13 on the pure metals without spin.", "method": "Plane-wave PAW DFT. rev-vdW-DF2 made the structures and vibrations, from starts that learned potentials proposed, and r²SCAN+rVV10, optB88-vdW and RPBE are single points on those structures. optB88-vdW is close kin to rev-vdW-DF2, so their agreement shows little, and RPBE has no dispersion, so it binds large fragments too weakly. A star marks what is adsorbed. Each fragment is alone in its cell on a clean face, where a film that grows is crowded and rough. Energies are electronic, with no zero-point energy unless they say so. The slab is Co64, with its lowest 32 atoms held, in a cell of 0.85 nm² by 22.5 Å, with a dipole correction. Its k-mesh is 2×2 shifted for structures and 3×3 shifted for energies, which are extrapolated from a Gaussian smearing of 0.2 eV. Each energy had a search for lower electronic states. rev-vdW-DF2's also tested for a magnet, and the other methods have spin only where it found one. Free molecules and solids were relaxed in rev-vdW-DF2 too, in cells and meshes of their own, and each method has one cutoff for them and the slab. Atoms count as bonded within 1.22 times the sum of their covalent radii plus 0.1 Å, and hollows of different stacking aren't told apart. Wavenumbers are with the slab held still, so by the reduced mass the stretch of a bond to one of its atoms is too low, by up to about half where that atom is much the lighter.", "search": "The learned potential PET-MAD relaxed 112 starts, which were made by docking it at random sites. It then tried 96 changes to the lowest. Another learned potential relaxed 144 more starts. DFT relaxed 5 of the proposed structures.", "known_errors": ["Against 9 binding energies of H, O and small molecules on Ru, Rh and Ir, derived from measurements, the mean absolute error was 0.33 eV (29% of the mean size) in rev-vdW-DF2, 0.49 (43%) in r²SCAN+rVV10, 0.33 (29%) in optB88-vdW and 0.29 (25%) in RPBE. In rev-vdW-DF2, all of them were too strong. RPBE's error is mostly that of NH₃ and two alkanes, which it binds too weakly or not at all. In rev-vdW-DF2, 7 differences between them of over 0.2 eV (0.61 on average) were 25% off, and 100% had the right sign. So rev-vdW-DF2 missed our pass mark (0.2 eV and 25%, with differences under 50% off and 85% right in sign). Trends between faces are barely tested. No measured case had a halogen, a precursor or a large ligand, or was on Mo or a compound.", "A random 75 early fragments were searched again, about three times as hard and from another seed. In rev-vdW-DF2 that found a state over 0.1 eV lower (3% of a mean formation energy) in 6 of them, by at most 0.8 eV. The larger ones among them had had about 50 to 65 starts on PET-MAD, where later ones have 112."], "first_starts_that_became_something_else_on_PET-MAD": {"CH3C(O)CHC(CH2)OH* + H*": 1, "CH3C(OH)CHC(CH2)O* + H*": 1}, "adsorption_energy_eV": {"reaction": "Hacac(g) → Hacac*", "rev-vdW-DF2": -1.14, "r²SCAN+rVV10": -1.33, "optB88-vdW": -1.13, "RPBE": 0.82, "range": "2.15 eV, 195% of their mean size (0.20 eV without RPBE)", "signs": "differ, but only by RPBE's"}, "formation_energy_eV": {"reaction": "5 CH4(g) + 2 H2O(g) → Hacac* + 8 H2(g)", "rev-vdW-DF2": 4.16, "r²SCAN+rVV10": 4.69, "optB88-vdW": 4.1, "RPBE": 6.93, "range": "2.83 eV, 57% of their mean size (0.59 eV without RPBE)", "signs": "agree"}, "desorption": {"about": "Whole, by detailed balance with an ideal gas, assuming that every collision sticks with no barrier, on 15 sites a nm². It may react sooner. The adsorbate's atoms vibrate harmonically on a rigid slab, with imaginary modes and those under 50 cm⁻¹ raised to that, which understates the entropy of what is loosely bound.", "°C": [200, 300, 400], "rev-vdW-DF2_zero_point_change_on_adsorbing_eV": -0.02, "free_energy_of_adsorption_at_10_Pa_eV": {"rev-vdW-DF2": [0.32, 0.62, 0.92], "r²SCAN+rVV10": [0.13, 0.43, 0.73], "optB88-vdW": [0.33, 0.63, 0.93]}, "log10_rate_constant_per_s": {"rev-vdW-DF2": [7.3, 9.3, 10.7], "r²SCAN+rVV10": [5.2, 7.6, 9.3], "optB88-vdW": [7.4, 9.4, 10.8], "range": [2.2, 1.8, 1.5]}, "unbound_at_this_structure_or_too_weakly_bound_for_a_rate_in": ["RPBE"]}, "in_rev-vdW-DF2": {"bonded": "C to 1 Co (×2); O to 2 Co; C to 2 Co", "bonds_to_the_slab_Å": {"C5–Co(s)": [2.01], "O6–Co(s)": [2.03, 2.15], "C7–Co(s)": [2.19, 2.29], "C9–Co(s)": [1.99]}, "own_bonds_Å": {"C1–C5": 1.51, "C5–O6": 1.38, "C5–C7": 1.46, "C7–C9": 1.46, "C9–C10": 1.51, "C9–O14": 1.42}, "bader_charge_e": -0.75, "bader_charges_e": {"C1": 0.03, "C5": 0.44, "O6": -1.07, "C7": -0.17, "C9": 0.34, "C10": 0.03, "O14": -1.06}, "work_function_eV": {"clean": 5.21, "with_it": 4.21}, "d_band_centre_of_the_bonded_atoms_when_clean_eV": -1.39, "moment_of_the_cell_μB": {"clean": 106.89, "with_it": 105.39}, "largest_move_of_a_slab_atom_Å": 0.11, "wavenumbers_cm-1": "80 100 109 164 177 196 208 224 250 268 277 354 383 441 459 548 603 667 755 813 884 928 978 994 1009 1053 1112 1185 1206 1292 1344 1350 1370 1400 1408 1421 1424 2898 2904 2958 2972 2997 3003 3020 3333", "poses_and_their_eV_above_it_on_the_structures_mesh": [["C to 1 Co (×2); O to 2 Co; C to 2 Co", 0.0], ["C to 1 Co (×2); O to 2 Co; C to 2 Co", 0.06], ["C to 1 Co (×2); O to 2 Co; C to 3 Co", 0.13], ["C to 1 Co (×3); O to 2 Co; O to 1 Co", 0.27]], "structure_Å": "C1 0.00 0.00 2.96; H2 -0.19 0.43 3.96; H3 -0.87 -0.61 2.68; H4 0.88 -0.65 3.02; C5 0.21 1.12 1.97; O6 -0.91 1.87 1.69; C7 1.51 1.80 1.95; H8 2.33 1.20 2.36; C9 1.74 3.24 2.04; C10 2.91 3.72 2.85; H11 2.66 3.67 3.93; H12 3.16 4.76 2.61; H13 3.81 3.10 2.66; O14 0.64 4.12 2.26; H15 -0.19 3.59 2.21; Co(s) 0.76 0.69 0.08; Co(s) -0.62 2.88 -0.04; Co(s) -1.80 0.75 0.10; Co(s) 1.98 2.87 0.10"}, "run_times": ["a search for a fragment's poses with the learned potential PET-MAD (79 atoms): 688 s on 16 vCPUs (Intel Xeon).", "relaxations with a learned potential, and not DFT (79 atoms): 28 s on one shared H100.", "rev-vdW-DF2 relaxation of a slab, 6 runs (64 to 79 atoms): 82 to 694 s each on 16 vCPUs (AMD EPYC, Intel Xeon).", "rev-vdW-DF2 single point on a slab, with a search for lower electronic states, 3 runs (64 to 79 atoms): 120 to 294 s each on 16 vCPUs (AMD EPYC, Intel Xeon).", "r²SCAN+rVV10 single point on a slab, with a search for lower electronic states, 2 runs (64 to 79 atoms): 241 to 1,087 s each on 16 vCPUs (AMD EPYC, Intel Xeon).", "optB88-vdW single point on a slab, with a search for lower electronic states, 2 runs (64 to 79 atoms): 277 to 326 s each on 16 vCPUs (Intel Xeon).", "RPBE single point on a slab, with a search for lower electronic states, 2 runs (64 to 79 atoms): 124 to 298 s each on 16 vCPUs (AMD EPYC, Intel Xeon).", "rev-vdW-DF2 force constants of an adsorbate by finite differences in the DFT code, 3 runs (79 atoms): 634 to 1,701 s each on 16 vCPUs (AMD EPYC, Intel Xeon)."]}